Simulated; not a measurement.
{"material": "amorphous SiO₂/largely crystalline HfO₂ with an oxide layer of Ho, at 10.9×10¹⁴ cations/cm²", "family": "thinner and thicker dipole layers between amorphous silica and largely crystalline hafnia", "design": {"dopant": "Ho", "codopant": null, "share": 50, "cations": 12}, "added_cations_1e14_per_cm2": {"Ho": 10.88}, "method": "Learned potentials made this structure. NEP89 quenched the two films, and PET-MAD relaxed them, and then, with every mass set to 25 u, melted the middle of the stack at 5000 K, held it at 3200 K for 4.5 ps, cooled it to 1400 K in 9 ps and then to 100 K, and relaxed it. r²SCAN in our DFT code at 500 eV (PAW, Γ point, dipole correction) then relaxed it for up to 12 steps, towards 0.12 eV/Å. Atoms tagged 0 stayed where the potentials put them, and those tagged 2 moved as one body. The undoped stacks' and crystalline oxides' values were calculated beforehand in our DFT code, with the same PAW files. A threshold shift is the vacuum step of a blank, which is the same stack with a layer of HfO₂, less this stack's. The learned potential is poor for open 4f shells, so it melted Y in place of Ho, and only the DFT relaxation tells the two apart. There Ho is trivalent, with its 4f electrons held in the core, so their levels are left out of the gap. The blank's layer has as many cations as this one. What HSE06 adds to the blank is taken from a blank with eight. No cell was tested for whether bonds still join the silica to the hafnia.", "check_against_measurements": "At this dose the method failed its check. With La, Al and Y, mean shifts from the blank were 0.37 V off, where predicting no shift gives 0.29, though the three came out in the measured order. From the stack with no layer, which wasn't the check's zero, they were 0.20 V off. The measured values were interpolated or scaled from other doses, and the other elements and quantities are unchecked at this one. No measured shift was compared for Ho.", "limits": "There is no silicon channel, gate metal or fixed charge, and the layer was put at the interface by hand. The potentials have no explicit long-range electrostatics. PET-MAD's energies favour large dipoles more than r²SCAN's do, so it probably exaggerates differences between layers. The slab's free faces can set its gap. The melt's height is fixed by an assumed volume for each oxide, which the added thickness mostly repeats.", "note": "This is one small glass. Its step scatters from glass to glass by 0.6 to 1.2 V, depending on the layer, so only the mean of many is a prediction. A state's shares are as our DFT code divides it among the atoms, and another division would give other shares.", "caution": "Some of these results are doubtful; see the notes after them.", "zero_of_the_shifts": "The blank only adds HfO₂ to HfO₂, which should shift nothing, yet its vacuum step lies 0.41 ± 0.05 V from that of the stack with no layer, for an unknown cause. So the zero of these shifts is unsure by about that much, and those from the blank were mostly more negative than the measured ones.", "threshold_shift_of_all_cells_V": {"mean": -0.715, "standard_error": 0.075, "cells": 128, "mean_from_the_stack_with_no_layer": -0.305}, "r2SCAN": {"vacuum_step_hafnia_less_silica_eV": -0.61, "slab_gap_eV": 4.145, "highest_filled_state_shares": {"O": 0.95, "Si": 0.0, "Hf": 0.04, "Ho": 0.01}, "lowest_empty_state_shares": {"O": 0.62, "Si": 0.06, "Hf": 0.09, "Ho": 0.23}, "threshold_shift_V": -1.221, "largest_force_left_eV_per_angstrom": 1.59, "dopants": {"Ho": {"effective_coordination_number": 5.09, "oxygen_bond_angstrom": 2.235, "share_of_its_oxygens_on_Si": 0.33, "share_of_its_oxygens_on_Hf": 0.62}}, "Si_O_Si_bridges": 42, "oxygens_on_one_Si": 12, "O_O_bonds": 0}, "structure_from_the_learned_potentials": {"cell_angstrom": [10.5, 10.5, 31.0], "elements": "O Si O Si O O O Si Si Si Si O O O O O O O Si O O O O O O O O Si Si O O O Si Si Si Si O O O O O Si O Si Si O O Si O O O Si Si Si O O Si O O O O O O O O O O Si Si O O Si O O O Hf Hf O O O O Hf Hf O O Hf O O O Hf Hf O Hf O O O O O O Hf Hf Hf O Hf Hf O O O O O O O O O Hf Hf Hf O O O O Hf Hf O O O Hf O O Hf O Hf Hf O Hf O O O O Hf O O O O O O O Ho O O O Ho O O O O Ho Ho Ho O O O O O Ho Ho O Ho Ho Ho Ho Ho O O", "tags": "000111001000100001110011001000101100001100001110000111111100111110111110122111221122221221111121112222111211111111122221222222111121212122122222111111111111111111111111111111", "positions_angstrom": [[5.39, 8.342, 6.104], [2.246, 3.444, 6.188], [2.34, 6.485, 8.172], [2.011, 8.404, 12.073], [9.175, 5.289, 11.05], [5.965, 9.532, 13.052], [1.194, 2.421, 5.47], [0.856, 8.887, 6.686], [7.868, 4.522, 10.348], [4.861, 2.137, 6.802], [2.404, 6.354, 6.542], [0.125, 1.775, 7.795], [9.56, 9.752, 10.766], [1.341, 10.381, 6.248], [5.27, 7.155, 8.419], [6.27, 3.005, 6.814], [5.158, 4.375, 8.662], [3.439, 3.669, 10.485], [2.146, 3.135, 11.325], [5.299, 6.927, 12.752], [3.773, 2.955, 5.895], [7.704, 4.504, 8.698], [8.972, 3.255, 14.042], [9.552, 6.065, 15.642], [3.962, 6.274, 6.174], [1.108, 8.76, 8.284], [2.291, 8.067, 10.51], [6.443, 4.4, 7.667], [5.823, 9.786, 6.717], [7.312, 9.922, 6.128], [7.294, 0.421, 10.419], [1.628, 7.661, 5.948], [6.258, 5.588, 12.689], [7.012, 1.832, 11.122], [0.986, 2.712, 8.775], [5.941, 8.342, 9.275], [6.418, 5.698, 6.675], [5.719, 9.681, 8.346], [9.354, 8.631, 13.146], [9.712, 0.83, 13.019], [4.353, 1.982, 8.353], [0.433, 1.247, 6.292], [5.031, 0.62, 6.244], [8.786, 10.09, 6.681], [9.989, 9.855, 12.337], [5.145, 8.508, 10.656], [1.419, 7.26, 13.049], [1.553, 7.498, 9.185], [9.752, 8.802, 6.418], [9.444, 0.815, 5.829], [1.853, 4.984, 5.852], [1.503, 2.495, 17.321], [0.184, 5.101, 10.45], [5.114, 8.478, 12.263], [1.143, 9.779, 12.298], [0.586, 1.194, 16.876], [8.519, 1.766, 13.687], [5.606, 2.395, 10.601], [0.121, 3.906, 9.422], [8.699, 10.322, 8.296], [7.539, 8.371, 9.63], [6.643, 5.263, 11.11], [5.471, 4.364, 13.334], [0.395, 6.569, 9.828], [1.531, 2.08, 10.184], [2.088, 3.343, 7.786], [1.233, 4.539, 11.554], [8.294, 9.832, 9.771], [4.607, 3.1, 9.532], [8.107, 2.966, 10.736], [7.157, 1.668, 12.739], [5.295, 6.881, 6.817], [6.531, 0.152, 17.161], [7.783, 0.458, 25.526], [7.455, 9.208, 23.713], [4.897, 5.55, 21.399], [7.74, 3.87, 19.262], [0.811, 7.514, 21.822], [10.224, 0.463, 25.475], [4.926, 9.214, 23.516], [3.827, 7.72, 18.223], [1.916, 3.953, 19.812], [1.092, 3.958, 24.001], [2.532, 3.957, 25.528], [4.973, 7.463, 25.475], [8.929, 5.708, 25.101], [0.967, 7.5, 17.474], [7.783, 3.958, 25.53], [2.206, 2.208, 23.714], [9.937, 2.165, 21.379], [7.357, 0.434, 20.23], [2.704, 9.094, 20.585], [5.3, 9.117, 17.689], [6.105, 0.531, 21.868], [2.533, 0.457, 25.528], [3.101, 5.848, 15.559], [8.785, 0.461, 21.664], [0.818, 0.348, 21.796], [7.455, 2.21, 23.714], [3.677, 5.708, 25.102], [3.678, 9.207, 25.101], [6.342, 3.96, 24.003], [8.714, 1.784, 19.422], [10.126, 5.778, 21.388], [9.989, 9.167, 21.276], [2.205, 9.208, 23.713], [3.667, 3.846, 20.895], [5.862, 9.455, 19.664], [4.756, 9.006, 15.725], [0.863, 4.013, 21.832], [9.479, 9.495, 16.947], [2.852, 5.127, 18.343], [6.112, 3.965, 21.975], [0.874, 5.8, 19.81], [4.996, 2.328, 21.363], [1.092, 0.458, 24.002], [8.929, 2.209, 25.103], [10.224, 3.964, 25.472], [10.178, 2.215, 23.517], [8.077, 3.359, 17.355], [7.784, 7.458, 25.527], [1.093, 7.458, 24.0], [8.928, 9.208, 25.102], [2.533, 7.457, 25.526], [10.177, 9.217, 23.516], [10.176, 5.717, 23.516], [2.056, 0.433, 19.896], [0.871, 2.16, 20.063], [8.846, 7.331, 21.427], [2.159, 7.52, 19.51], [2.205, 5.707, 23.713], [1.001, 9.57, 17.165], [6.342, 7.458, 24.002], [3.428, 6.63, 20.757], [6.342, 0.458, 24.001], [5.937, 7.351, 21.789], [7.455, 5.707, 23.715], [10.224, 7.463, 25.472], [2.662, 10.146, 18.1], [3.678, 2.207, 25.103], [4.928, 2.214, 23.519], [4.973, 3.962, 25.474], [4.974, 0.46, 25.474], [4.926, 5.717, 23.518], [2.053, 3.076, 15.864], [8.938, 3.987, 20.923], [2.358, 2.501, 12.765], [5.87, 0.242, 14.852], [1.793, 9.56, 15.308], [6.616, 7.596, 17.653], [0.557, 9.31, 19.47], [8.984, 7.423, 17.34], [4.155, 1.562, 14.792], [6.004, 5.329, 19.625], [8.445, 9.265, 19.767], [3.504, 8.751, 12.708], [9.681, 6.598, 13.432], [8.61, 1.071, 17.181], [3.143, 7.897, 14.852], [0.591, 3.708, 17.925], [3.65, 0.921, 20.952], [7.607, 5.883, 13.56], [5.684, 4.539, 16.191], [6.288, 2.319, 19.826], [7.781, 4.448, 15.456], [4.577, 9.265, 21.405], [7.969, 1.099, 15.054], [1.314, 5.409, 16.773], [2.08, 1.18, 14.476], [4.109, 3.847, 14.879], [4.82, 5.793, 17.75], [7.226, 7.407, 19.991], [8.528, 5.857, 18.889], [2.634, 2.284, 18.469]]}, "structure_after_r2SCAN": {"cell_angstrom": [10.5, 10.5, 31.0], "elements": "O Si O Si O O O Si Si Si Si O O O O O O O Si O O O O O O O O Si Si O O O Si Si Si Si O O O O O Si O Si Si O O Si O O O Si Si Si O O Si O O O O O O O O O O Si Si O O Si O O O Hf Hf O O O O Hf Hf O O Hf O O O Hf Hf O Hf O O O O O O Hf Hf Hf O Hf Hf O O O O O O O O O Hf Hf Hf O O O O Hf Hf O O O Hf O O Hf O Hf Hf O Hf O O O O Hf O O O O O O O Ho O O O Ho O O O O Ho Ho Ho O O O O O Ho Ho O Ho Ho Ho Ho Ho O O", "tags": "000111001000100001110011001000101100001100001110000111111100111110111110122111221122221221111121112222111211111111122221222222111121212122122222111111111111111111111111111111", "positions_angstrom": [[5.39, 8.342, 6.104], [2.246, 3.444, 6.188], [2.34, 6.485, 8.172], [1.961, 8.21, 12.092], [9.2, 5.261, 11.086], [5.993, 9.375, 12.849], [1.194, 2.421, 5.47], [0.856, 8.887, 6.686], [7.885, 4.531, 10.34], [4.861, 2.137, 6.802], [2.404, 6.354, 6.542], [0.125, 1.775, 7.795], [9.587, 9.622, 10.72], [1.341, 10.381, 6.248], [5.27, 7.155, 8.419], [6.27, 3.005, 6.814], [5.158, 4.375, 8.662], [3.424, 3.687, 10.414], [2.176, 3.091, 11.26], [5.199, 6.767, 12.735], [3.773, 2.955, 5.895], [7.704, 4.504, 8.698], [8.902, 3.03, 14.119], [9.557, 5.592, 15.534], [3.962, 6.274, 6.174], [1.108, 8.76, 8.284], [2.285, 8.031, 10.51], [6.443, 4.4, 7.667], [5.823, 9.786, 6.717], [7.312, 9.922, 6.128], [7.343, 0.421, 10.396], [1.628, 7.661, 5.948], [6.188, 5.451, 12.608], [7.003, 1.818, 11.101], [0.986, 2.712, 8.775], [5.941, 8.342, 9.275], [6.418, 5.698, 6.675], [5.719, 9.681, 8.346], [9.322, 8.555, 13.154], [9.709, 0.748, 12.881], [4.353, 1.982, 8.353], [0.433, 1.247, 6.292], [5.031, 0.62, 6.244], [8.786, 10.09, 6.681], [9.962, 9.733, 12.297], [5.07, 8.392, 10.607], [1.266, 7.015, 12.892], [1.553, 7.498, 9.185], [9.752, 8.802, 6.418], [9.444, 0.815, 5.829], [1.853, 4.984, 5.852], [1.426, 1.745, 16.819], [0.211, 5.084, 10.477], [5.049, 8.313, 12.21], [1.134, 9.645, 12.301], [0.517, 0.439, 16.42], [8.49, 1.577, 13.633], [5.589, 2.354, 10.573], [0.121, 3.906, 9.422], [8.699, 10.322, 8.296], [7.528, 8.362, 9.626], [6.672, 5.332, 11.035], [5.362, 4.165, 12.98], [0.402, 6.534, 9.807], [1.542, 2.036, 10.148], [2.088, 3.343, 7.786], [1.246, 4.445, 11.556], [8.307, 9.804, 9.762], [4.615, 3.097, 9.518], [8.081, 2.978, 10.749], [7.122, 1.589, 12.7], [5.295, 6.881, 6.817], [6.763, -0.629, 17.155], [7.516, -0.517, 24.992], [7.188, 8.233, 23.179], [4.652, 4.599, 20.886], [7.504, 2.935, 19.038], [0.534, 6.518, 21.4], [9.957, -0.512, 24.941], [4.66, 8.24, 22.983], [3.958, 6.933, 17.142], [1.669, 3.099, 19.262], [0.826, 2.983, 23.468], [2.265, 2.982, 24.994], [4.707, 6.488, 24.941], [8.662, 4.733, 24.568], [1.168, 6.788, 16.71], [7.516, 2.983, 24.996], [1.939, 1.233, 23.18], [9.685, 1.141, 20.853], [7.101, -0.561, 19.591], [2.435, 8.061, 20.143], [5.759, 8.039, 17.119], [5.859, -0.452, 21.268], [2.266, -0.518, 24.994], [2.892, 5.09, 14.913], [8.523, -0.56, 21.068], [0.557, -0.662, 21.259], [7.188, 1.234, 23.181], [3.411, 4.732, 24.569], [3.412, 8.232, 24.568], [6.076, 2.985, 23.469], [8.519, 0.899, 19.02], [9.868, 4.862, 20.774], [9.728, 8.112, 20.844], [1.938, 8.233, 23.179], [3.453, 2.974, 20.319], [5.67, 8.346, 19.155], [5.082, 8.457, 15.27], [0.693, 3.176, 21.195], [9.439, 8.765, 16.522], [2.584, 4.362, 17.722], [5.861, 3.015, 21.413], [0.794, 5.082, 19.254], [4.759, 1.361, 20.835], [0.825, -0.517, 23.468], [8.662, 1.234, 24.569], [9.957, 2.988, 24.938], [9.911, 1.24, 22.984], [7.933, 2.731, 17.127], [7.517, 6.483, 24.993], [0.826, 6.483, 23.466], [8.662, 8.233, 24.568], [2.266, 6.482, 24.992], [9.91, 8.242, 22.982], [9.91, 4.742, 22.982], [1.8, -0.56, 19.556], [0.666, 1.209, 19.535], [8.563, 6.452, 21.151], [2.084, 6.686, 18.725], [1.938, 4.732, 23.179], [0.928, 8.878, 16.527], [6.076, 6.483, 23.468], [3.681, 5.839, 19.678], [6.075, -0.517, 23.467], [5.672, 6.391, 21.339], [7.189, 4.732, 23.182], [9.957, 6.488, 24.939], [2.355, 9.152, 17.811], [3.411, 1.232, 24.57], [4.661, 1.239, 22.985], [4.706, 2.987, 24.941], [4.707, -0.515, 24.94], [4.66, 4.742, 22.984], [1.947, 2.335, 15.375], [8.692, 2.927, 20.684], [2.532, 2.371, 12.623], [5.943, -0.14, 14.696], [2.022, 9.028, 14.884], [6.96, 6.521, 17.199], [0.254, 7.922, 18.941], [9.32, 6.884, 17.524], [4.201, 1.014, 14.416], [5.929, 4.381, 19.202], [8.249, 8.204, 19.229], [3.459, 8.559, 12.71], [9.527, 6.49, 13.48], [8.721, 0.456, 16.872], [3.323, 7.212, 14.85], [0.434, 2.902, 17.406], [3.403, -0.053, 20.485], [7.486, 5.677, 13.571], [5.54, 3.89, 15.842], [6.048, 1.344, 19.317], [7.689, 4.219, 15.493], [4.362, 8.264, 20.864], [7.982, 0.676, 14.869], [1.144, 4.588, 16.071], [2.216, 0.589, 13.937], [4.054, 3.278, 14.361], [4.597, 4.872, 17.471], [7.055, 6.387, 19.657], [8.618, 4.918, 19.029], [2.533, 1.521, 17.964]]}, "notes_on_the_results": {"known_limit": "Where our DFT code holds a lanthanide's 4f shell in the core, it uses pslibrary's PAW files with an added f projector. That projector was set by agreement with VASP, so a repeat in VASP isn't wholly independent. "}, "run_times": ["melt and quench of 2 cells with the learned potential PET-MAD, 64 runs (174 atoms): 2,765 to 5,926 s each on 4 vCPUs (AMD EPYC, Intel Xeon).", "r²SCAN relaxation in our DFT code, 128 runs (174 atoms): 174 to 1,104 s each on 16 vCPUs (AMD EPYC, Intel Xeon).", "HSE06 single point in our DFT code, 4 runs (174 atoms): 585 to 1,023 s each on 16 vCPUs (AMD EPYC, Intel Xeon)."]}